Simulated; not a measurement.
{"formula": "PbTe2", "space_group": "Pnnm", "property": "lattice thermal conductivity", "of": {"temperature_K": 300}, "method": {"name": "harmonic phonons by finite displacements in r²SCAN+rVV10", "program": "Our DFT code for the forces and phonopy 4.13 for the interpolation, with our own scripts for the force constants and sums", "known_error": "In our tests of r²SCAN, 11 of 136 crystals with a measured structure had an imaginary mode, and in 7 crystals whose lowest mode was at 20i to 73i cm⁻¹, VASP's lay within 9 cm⁻¹ of it."}, "notes": ["Wavevectors q are in the reciprocal axes of the conventional cell.", "The vibrations are calculated without spin–orbit coupling, which can shift them with such heavy atoms.", "The remaining notes are on the crystal's structure and ground state.", "Without spin–orbit coupling, the gap in r²SCAN+rVV10 of a compound of Pb, Bi or Po can be far wider than the real one, as it is in PbTe and Bi₂Te₃.", "With spin–orbit coupling a gap in r²SCAN+rVV10 is usually too narrow, so it needn't be nearer the real one than the gap without."], "structure": {"cell": {"a": 6.124, "b": 7.969, "c": 4.711}, "sites": [["Pb", "2a", 0, 0, 0], ["Te", "4g", 0.1666, 0.3838, 0]], "relaxed_in": "r²SCAN+rVV10", "starting_structure": "a calculated one from the Alexandria database"}, "values": {"conductivity_W_per_m_K": null}, "ground_state": {"method": "r²SCAN+rVV10", "program": "our DFT code", "energy_above_hull_meV_per_atom": 108, "magnetic_order": "none"}, "notes_on_the_results": {"notes": ["No conductivity was calculated, since the Boltzmann equation needs every phonon to be real.", "There are imaginary modes at 5 of the 8 wavevectors that were calculated. The lowest calculated mode is 23i cm⁻¹ at q = (1/2, 0, 0). It has 57% of its kinetic energy on Te and 43% on Pb, and moves the atoms mostly along c. So the crystal would probably distort at 0 K, unless zero-point motion prevents it. Heat can make such a structure stable, which harmonic phonons can't show.", "The remaining notes are on the crystal's structure and ground state.", "Another structure of this formula, one built by analogy with a form of PbSe₂, in space group I4/mcm, lies 58 meV per atom below the crystal."]}, "run_times": {"this_property": ["Our DFT code, r²SCAN+rVV10 single point (6 atoms, 256 k-points): 10 s on 4 vCPUs (AMD EPYC).", "Our DFT code, r²SCAN+rVV10 single point, 30 runs: from 9 s (6 atoms, 256 k-points) to 29 s (12 atoms, 128 k-points) on 16 vCPUs, summing to 9.9 min.", "Our DFT code, r²SCAN DFPT permittivity and Born charges with their ground state (6 atoms, 168 k-points, further k-points of its own for the field's response): 30 s on 16 vCPUs (AMD EPYC).", "phonopy, phonon spectrum and thermal properties from given force constants (6 atoms): 1 s on 4 vCPUs (AMD EPYC).", "phonopy, phonon density of states from given force constants (6 atoms): 2 s on 4 vCPUs (AMD EPYC).", "Together these used 2.8 vCPU-hours."]}}